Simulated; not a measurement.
{"formula": "Ba2GaAsO", "space_group": "P2_1/m", "property": "electronic permittivity and Born charges", "method": {"name": "HSE06 perturbation theory, with the ions held, on the structure from r²SCAN+rVV10", "program": "dft", "known_error": "In our tests of HSE06 on 19 crystals without moments, the electronic permittivity was typically 2% from the measured one, and at worst 35% too low."}, "notes": ["The indices and the reflectance, at normal incidence, hold well below the gap and above the vibrations, and the polarisability is by Clausius and Mossotti's relation. A single permittivity is a mean over directions, and the single index and the reflectance follow from the mean electronic permittivity. The principal indices are listed lowest first, and the birefringence is their spread.", "Tensors have x along a and y in the plane of a and b, and a Born tensor is that of the atom at its site's listed position, with a row for each direction of the field. An element's sites are numbered in the structure's order.", "The structure's stability wasn't tested in HSE06."], "caution": "Some of these results are doubtful; see the notes after them.", "values": {"electronic_permittivity": 9.53, "refractive_index": 3.09, "principal_refractive_indices": [2.699, 3.217, 3.311], "birefringence": 0.612, "reflectance_below_the_gap": 0.261, "electronic_polarisability_Å3_per_formula_unit": 23.7, "electronic_permittivity_tensor": [[9.76, 0, -1.2], [0, 11.0, 0], [-1.2, 0, 7.87]], "born_charges_e": [{"site": "Ba1", "mean": 2.39, "tensor": [[3.4, 0, 0.24], [0, 1.78, 0], [-0.36, 0, 2.01]]}, {"site": "Ba2", "mean": 2.88, "tensor": [[2.43, 0, -0.17], [0, 2.98, 0], [0.24, 0, 3.22]]}, {"site": "Ga", "mean": 0.97, "tensor": [[0.04, 0, 0.71], [0, 2.32, 0], [0.57, 0, 0.56]]}, {"site": "As", "mean": -3.32, "tensor": [[-2.48, 0, 0.2], [0, -4.65, 0], [0.02, 0, -2.82]]}, {"site": "O", "mean": -2.92, "tensor": [[-3.38, 0, -0.98], [0, -2.42, 0], [-0.48, 0, -2.96]]}]}, "structure": {"cell": {"a": 6.519, "b": 4.44, "c": 9.445, "beta": 100.71}, "sites": [["Ba", "2e", 0.1923, 0.25, 0.401], ["Ba", "2e", 0.6995, 0.25, 0.9379], ["Ga", "2e", 0.6692, 0.25, 0.3177], ["As", "2e", 0.1481, 0.25, 0.7795], ["O", "2e", 0.4045, 0.25, 0.1934]], "relaxed_in": "r²SCAN+rVV10", "starting_structure": "a calculated one from the Alexandria database"}, "ground_state": {"method": "r²SCAN+rVV10", "program": "dft", "energy_above_hull_meV_per_atom": 67, "magnetic_order": "none"}, "notes_on_the_results": {"notes": ["Where the gap without exact exchange is narrow or closed, as it is here, HSE06's electronic permittivity can be far off.", "The remaining notes are on the crystal's structure and ground state.", "In r²SCAN+rVV10, a gap as narrow as this crystal's is often half the real one, or less."]}, "run_times": {"this_property": ["HSE06 single point (10 atoms, 36 k-points): 24 s on 16 vCPUs (Intel Xeon).", "HSE06 DFPT permittivity and Born charges with their ground state (10 atoms, 36 k-points, 1,120-point non-uniform k-mesh for the field's response in a reduced basis, 12-point k-mesh for the exact exchange in that response): 68 min on 32 vCPUs (Intel Xeon).", "Together these used 36 vCPU-hours."]}}